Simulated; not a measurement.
{"formula": "BeCl2", "space_group": "Ibam", "property": "point defect", "of": {"defect": "Al on Be's site"}, "method": {"name": "r²SCAN+rVV10 supercell at one k-point, searched from several starting structures in PBEsol, corrected for its size, and set against HSE06's band edges", "program": "VASP 6.6.1, with our DFT code for the band edges and the permittivity, and pydefect 0.10.1 for the correction"}, "notes": ["Charges from +1 to −3 were calculated, in a supercell of 48 atoms whose images lie 10.4 Å apart. There, at one mean-value k-point, away from Γ, VASP relaxed 18 defect structures with PBEsol, and then, with r²SCAN+rVV10, the best at each charge that the defect held. A relaxation stops, often at its first step in the second functional, once it is predicted to gain under 4 meV more in the first or 8 meV in the second, and that gain is counted. One that runs out of steps may have up to 50 meV left. The size correction (after Kumagai and Oba) uses a static permittivity of 3.0 to 4.8 by axis.", "The remaining notes are on the crystal's structure and ground state.", "A real form can lie above another if it is made at high pressure or temperature. DFT can also misrank two forms, as r²SCAN puts rutile above anatase, and hcp Co above bcc.", "The gap of a halide in r²SCAN+rVV10 is typically 25 to 35% too narrow, by our tests."], "caution": "Some of these results are doubtful; see the notes after them.", "structure": {"cell": {"a": 5.155, "b": 9.693, "c": 5.204}, "sites": [["Be", "4a", 0, 0, 0.25], ["Cl", "8j", 0.2129, 0.1135, 0]], "relaxed_in": "r²SCAN+rVV10", "starting_structure": "a measured one from the Crystallography Open Database"}, "values": {"host_band_gap_eV": 7.85, "stable_charges": [1, 0, -1, -2], "transition_levels": [{"charges": "+1/0", "above_valence_band_eV": 4.85, "below_conduction_band_eV": 3.0}, {"charges": "0/-1", "above_valence_band_eV": 5.67, "below_conduction_band_eV": 2.18}, {"charges": "-1/-2", "above_valence_band_eV": 6.82, "below_conduction_band_eV": 1.03}], "formation_energy_with_fermi_level_at_valence_band_top_eV": {"+1": -2.67, "0": 2.18, "-1": 7.86, "-2": 14.68, "-3": 23.13}, "formation_energy_with_fermi_level_in_mid_gap_eV": 1.26, "growth_for_these_energies": {"favours_the_defect": "most", "chemical_potentials_from_elements_at_0_K_eV": {"Al": 0.0, "Be": -0.13}, "in_equilibrium_with": ["elemental Al", "solid AlCl₃ from the Materials Project"]}, "unpaired_electrons": {"+1": 0, "0": 1, "-1": 0, "-2": 1}, "capture_of_a_carrier": {"charge_before": 0, "captures": "hole", "zero_phonon_line_eV": 4.85, "relaxation_energy_eV": 1.65, "mean_phonon_energy_meV": 31, "huang_rhys_factor": 53.9, "classical_barrier_to_nonradiative_capture_eV": 1.55, "emission_peak_if_radiative_eV": 3.2, "emission_width_at_300_K_eV": 0.73}}, "ground_state": {"method": "r²SCAN+rVV10", "program": "our DFT code", "energy_above_hull_meV_per_atom": 16, "magnetic_order": "none"}, "notes_on_the_results": {"notes": ["Aligned by the mean electrostatic potential, HSE06's valence-band top lies 0.63 eV below r²SCAN+rVV10's, and its conduction-band bottom 0.21 eV above r²SCAN+rVV10's, whose gap is 7.01 eV with the supercell's settings. Unless it is said below, a deep level stays put while those edges move, so its depth changes by that edge's shift.", "At a charge of +1, it has 4 Cl at 2.15 Å, where Be had 4 Cl at 2.03 Å. At a charge of 0, with one unpaired electron and 52% of the atoms' spin on one Al, it has 4 Cl at 2.29 to 2.35 Å and 1 Be at 2.74 Å, where Be had 4 Cl at 2.03 Å and 1 Be at 2.60 Å, and lies 0.8 Å off the site. At a charge of −1, it has 4 Cl at 2.60 to 2.70 Å and 2 Be at 2.88 to 3.10 Å, where Be had 4 Cl at 2.03 Å and 2 Be at 2.60 Å, and lies 1.2 Å off the site, and one Cl atom has moved 1.2 Å away from the defect's site. At a charge of −2, with one unpaired electron and 72% of the atoms' spin on one Al and one Be, it has 1 Be at 2.36 Å and 3 Cl at 2.49 to 2.78 Å, where Be had 4 Cl at 2.03 Å (of which 1 Cl is now 3.43 Å away), and lies 1.1 Å off the site, and one Cl atom has moved 1.4 Å away from the defect's site.", "At a charge of −3 it or the atoms near it can rearrange, but the best such structure that was found misses being stable by 0.60 eV where it comes nearest: it has 2 Be at 2.28 to 2.36 Å and 2 Cl at 2.44 to 2.78 Å, where Be had 4 Cl at 2.03 Å (of which 2 Cl are now 3.10 to 3.43 Å away), and lies 1.2 Å off the site, and one Cl atom has moved 1.6 Å away from the defect's site.", "At a charge of 0 the defect can capture a hole from the valence-band top, which frees 4.85 eV. The atoms then move, by 6.8 amu^½ Å in mass-weighted distance, and give 1.65 eV to phonons, so the emission peaks at 3.20 eV. Of that relaxation, 0.17 eV is the correction for the cell's size, mostly for the ions' polarisation beyond it. The motion and its forces are only those within the cell. By the forces that set off that motion, the phonons' mean energy is 31 meV, and so the Huang–Rhys factor is 54. That makes the band 0.53 eV wide at half its height in the cold, and 0.73 eV at 300 K. The two states' parabolas cross 1.5 eV up, which is the classical barrier to capture without light. Any error in HSE06's gap passes into these energies. Stiff modes rule the phonons' mean energy, so the Huang–Rhys factor is a lower bound. The hole is taken from its band's edge, though by this method it first traps itself in this crystal, by 0.55 eV, which would lower the zero-phonon line by as much. In our tests in GaN, this method's emission peaks were 0.15 to 0.9 eV too low.", "At a charge of −3 at least one starting structure didn't settle, or rearranged the whole cell, and is left out.", "Cl₂ is taken as no richer than at 1000 K and 1 bar, and all else is at 0 K. With the Fermi level less than 2.67 eV above the valence-band top, or less than 0.51 eV below the conduction-band bottom, its energy is below zero, so it would form until it had pushed the Fermi level back.", "The size correction reaches 3.9 eV, so the energy at a charge of −3 is less sure. This Al has its usual valence at a charge of +1, so at −2 the last electrons may be trapped on the host's atoms beside it. Only the nearest neighbours are listed, so longer bonds may be left out. HSE06 often makes so wide a gap too narrow, by a few tenths of an eV or, in the widest, by over 2 eV, so levels may lie further from one edge or both than is given, and one just inside the true gap may be missed. The edges' error also passes into the formation energies of charged states, and of those with a shallow or localised carrier.", "The remaining notes are on the crystal's structure and ground state.", "The crystal lies 16 meV per atom above another structure of this formula, a measured one (COD 1526854) in space group I4_1/acd."], "on_the_method": {"known_error": "Twenty donors' levels were 0.15 eV from measured ones on average, but the seven deeper than 0.1 eV were 0.4 off and the worst 1.4; formation energies were 0.5 eV off for Schottky and Frenkel pairs, nearly all in halides, and a like calculation of neutral oxygen vacancies was 0.8 eV off."}}, "run_times": {"this_property": ["Our DFT code, r²SCAN single point, 2 runs (6 atoms): 5 s (75 k-points) and 6 s (300 k-points) on 4 vCPUs (AMD EPYC).", "Our DFT code, r²SCAN single point with band energies, 2 runs (6 atoms, 75 k-points): 5 s (bands at 11 k-points) and 6 s (bands at 96 k-points) on 4 vCPUs (AMD EPYC).", "Our DFT code, HSE06 single point with band energies (6 atoms, 48 k-points, bands at 2 k-points): 14 s on 16 vCPUs (Intel Xeon).", "Our DFT code, r²SCAN single point with band energies (6 atoms, 128 k-points, bands at 4 k-points): 6 s on 4 vCPUs (Intel Xeon).", "Our DFT code, r²SCAN DFPT Γ-point phonons, permittivity and Born charges with their ground state (6 atoms, 75 k-points, further k-points of its own for the field's response): 11 s on 4 vCPUs (AMD EPYC).", "pydefect, finite-size charge corrections, 21 runs: 2 to 3 s each on 4 vCPUs (Intel Xeon), summing to 46 s.", "Its runs, timed or not, include those on the perfect crystal, and any on an element, but not those behind its hull of competing phases."]}}